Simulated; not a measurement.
{"material": "amorphous SiO₂/largely crystalline HfO₂ with an oxide layer of 75% Mo and 25% Tc", "family": "dipole layers between amorphous silica and largely crystalline hafnia", "design": {"dopant": "Tc", "codopant": "Mo", "share": 75}, "added_cations_1e14_per_cm2": {"Mo": 5.44, "Tc": 1.81}, "method": "Learned potentials made this structure. NEP89 quenched the two films, and PET-MAD relaxed them, and then, with every mass set to 25 u, melted the middle of the stack at 5000 K, held it at 3200 K for 4.5 ps, cooled it to 1400 K in 9 ps and then to 100 K, and relaxed it. r²SCAN at 500 eV (PAW, Γ point, dipole correction) then relaxed it for up to 12 steps, towards 0.12 eV/Å. Atoms tagged 0 stayed where the potentials put them, and those tagged 2 moved as one body. The undoped stacks' and crystalline oxides' values were calculated beforehand in the DFT code, with the same PAW files. A threshold shift is the vacuum step of a blank, which is the same stack with a layer of HfO₂, less this stack's. In trials with Tc alone, no chain of bonds joined the silica to the hafnia in 8 of 11 cells. The shift of such a cell is that of two separate faces with the oxide between them, and not of a bonded gate stack.", "check_against_measurements": "This method missed its check: for six elements, differences between mean shifts were 0.32 V off, where 0.25 was allowed and predicting no change gives 0.44. That supports a large change's direction, and not its size. The other quantities are unchecked. No measured shift was compared for Mo. No measured shift was compared for Tc.", "limits": "There is no silicon channel, gate metal or fixed charge, and the layer was put at the interface by hand. The potentials have no explicit long-range electrostatics. PET-MAD's energies favour large dipoles more than r²SCAN's do, so it probably exaggerates differences between layers. The slab's free faces can set its gap. The melt's height is fixed by an assumed volume for each oxide, which the added thickness mostly repeats.", "note": "This is one small glass. Its step scatters from glass to glass by 0.6 to 1.2 V, depending on the layer, so only the mean of many is a prediction. A state's shares are as the DFT code divides it among the atoms, and another division would give other shares.", "zero_of_the_shifts": "The blank only adds HfO₂ to HfO₂, which should shift nothing, yet its vacuum step lies 0.26 ± 0.05 V from that of the stack with no layer, for an unknown cause. So the zero of these shifts is unsure by about that much, and those from the blank were mostly more negative than the measured ones.", "r2SCAN": {"vacuum_step_hafnia_less_silica_eV": -2.696, "slab_gap_eV": 1.214, "highest_filled_state_shares": {"O": 0.95, "Si": 0.05, "Hf": 0.0, "Tc": 0.0, "Mo": 0.0}, "lowest_empty_state_shares": {"O": 0.37, "Si": 0.0, "Hf": 0.05, "Tc": 0.0, "Mo": 0.57}, "threshold_shift_V": 1.079, "largest_force_left_eV_per_angstrom": 0.111, "dopants": {"Mo": {"effective_coordination_number": 3.86, "oxygen_bond_angstrom": 1.783, "share_of_its_oxygens_on_Si": 0.08, "share_of_its_oxygens_on_Hf": 0.54}, "Tc": {"effective_coordination_number": 3.86, "oxygen_bond_angstrom": 1.712, "share_of_its_oxygens_on_Si": 0.0, "share_of_its_oxygens_on_Hf": 0.38}}, "Si_O_Si_bridges": 47, "oxygens_on_one_Si": 2, "O_O_bonds": 0}, "structure_from_the_learned_potentials": {"cell_angstrom": [10.5, 10.5, 31.0], "elements": "O O O O Si O Si O O O O O Si O O Si Si Si O Si Si O O O Si O Si O O Si O O O Si O O O O O Si Si O O Si O O O O O Si Si O O O O O O Si Si O Si O O O Si Si O O Si O O Si O O Hf Hf O O O O O O O O O Hf Hf O Hf O Hf Hf Hf Hf O O Hf O Hf O O O O O O O O Hf Hf O Hf Hf Hf O O O Hf O O O O O O Hf O Hf O O O O O O Hf Hf O O O Hf O O O O Hf Hf O O O Tc Mo O O O O O O O O O O Mo O O O O O Mo Mo O O O O Mo Mo Tc O O O", "tags": "101100001101111010111001000011101101111100010001011101000000111001010010112112121122211212111222212212111212222211222221211211111212212111122212111111111111111111111111111111111", "positions_angstrom": [[5.249, 5.061, 9.378], [8.443, 6.073, 7.712], [5.643, 3.632, 11.243], [5.082, 9.278, 11.791], [9.724, 2.888, 8.193], [2.887, 0.908, 7.898], [4.263, 3.494, 6.866], [10.034, 6.24, 5.702], [0.676, 8.735, 10.094], [9.905, 1.329, 11.989], [4.219, 4.968, 6.199], [9.098, 6.555, 10.126], [2.934, 0.94, 9.58], [2.327, 4.652, 12.932], [1.252, 6.199, 11.026], [7.697, 0.242, 5.723], [0.186, 2.002, 10.731], [8.454, 5.959, 6.079], [6.584, 6.526, 15.938], [1.801, 4.731, 11.412], [4.498, 3.561, 9.999], [3.634, 6.554, 8.061], [2.22, 6.694, 5.896], [9.532, 2.003, 9.55], [1.938, 1.7, 6.811], [7.77, 4.581, 5.489], [6.352, 8.117, 5.983], [4.83, 7.526, 5.838], [7.694, 4.377, 9.783], [6.618, 9.526, 11.268], [7.962, 3.006, 12.084], [3.028, 2.708, 6.11], [8.917, 8.895, 8.878], [8.787, 5.363, 9.111], [8.655, 2.882, 7.006], [7.366, 0.337, 11.864], [4.042, 7.334, 10.479], [5.526, 3.425, 16.295], [1.425, 1.129, 10.189], [8.348, 1.489, 12.486], [7.491, 9.409, 8.366], [9.236, 10.458, 5.28], [0.541, 7.594, 7.797], [0.9, 7.756, 11.39], [6.641, 9.567, 5.251], [3.904, 3.24, 8.458], [10.012, 4.357, 8.828], [6.594, 9.764, 9.659], [6.643, 8.289, 7.566], [4.041, 6.068, 9.527], [7.184, 4.198, 11.323], [2.292, 8.446, 11.986], [7.672, 0.173, 7.357], [7.068, 9.115, 14.547], [0.144, 10.117, 7.564], [0.609, 8.67, 5.396], [5.844, 3.1, 6.695], [0.024, 8.908, 8.645], [0.727, 7.261, 6.197], [7.322, 1.73, 5.171], [8.54, 6.98, 11.592], [0.81, 3.489, 11.108], [3.16, 4.743, 10.394], [1.306, 0.767, 5.639], [0.179, 10.134, 5.934], [3.676, 8.8, 11.111], [0.671, 2.4, 7.612], [7.697, 5.62, 12.068], [3.73, 6.478, 6.463], [7.495, 7.1, 5.437], [3.356, 9.92, 9.99], [7.357, 3.101, 6.077], [4.997, 5.532, 22.033], [2.402, 1.885, 21.942], [7.423, 7.119, 25.401], [3.85, 8.938, 20.569], [8.246, 4.295, 15.467], [8.571, 1.87, 25.829], [0.155, 10.089, 19.911], [8.897, 3.621, 24.016], [5.107, 3.56, 20.37], [7.583, 8.812, 22.008], [3.32, 5.366, 25.826], [0.923, 3.617, 23.823], [0.884, 8.869, 25.781], [1.336, 7.161, 21.712], [1.209, 0.206, 21.717], [8.572, 8.868, 25.829], [6.58, 3.592, 21.749], [6.172, 3.622, 23.816], [3.719, 5.295, 20.285], [3.846, 1.852, 20.468], [6.185, 6.991, 18.078], [7.423, 3.62, 25.402], [3.326, 8.873, 25.825], [6.13, 8.871, 25.77], [4.762, 8.872, 24.296], [2.832, 7.23, 20.294], [10.014, 8.87, 24.307], [3.326, 1.87, 25.825], [1.186, 10.306, 17.195], [3.642, 3.62, 24.008], [10.462, 4.886, 17.337], [2.377, 5.469, 18.537], [2.244, 5.319, 21.816], [3.647, 7.12, 24.016], [10.166, 5.258, 22.205], [4.762, 1.872, 24.295], [7.426, 0.118, 25.402], [0.882, 1.871, 25.784], [10.014, 1.871, 24.308], [2.176, 3.618, 25.406], [6.633, 0.23, 21.734], [7.04, 8.733, 18.205], [8.895, 7.123, 24.011], [6.126, 5.37, 25.773], [2.176, 7.12, 25.406], [6.173, 7.118, 23.814], [0.925, 7.122, 23.822], [8.046, 10.457, 20.174], [3.646, 0.122, 24.009], [2.755, 0.118, 20.156], [10.3, 8.928, 22.167], [2.181, 0.119, 25.407], [5.31, 7.357, 19.964], [6.405, 7.1, 21.733], [0.615, 2.232, 18.557], [10.426, 1.852, 22.093], [5.055, 1.721, 22.142], [0.878, 5.374, 25.774], [10.349, 7.046, 20.311], [8.568, 5.372, 25.825], [4.76, 5.369, 24.298], [9.041, 8.754, 20.617], [6.13, 1.872, 25.769], [5.051, 8.852, 22.147], [3.298, 5.386, 15.364], [1.128, 3.517, 21.676], [7.646, 5.398, 22.12], [8.899, 0.12, 24.016], [0.924, 0.119, 23.826], [6.174, 0.119, 23.816], [6.977, 0.209, 18.427], [10.01, 5.373, 24.301], [9.975, 7.583, 12.227], [5.166, 5.125, 18.47], [9.332, 6.836, 15.477], [3.421, 7.106, 15.704], [9.082, 5.409, 20.667], [6.856, 2.346, 18.503], [7.944, 6.956, 20.252], [7.487, 8.192, 11.591], [4.391, 7.503, 17.163], [8.155, 1.282, 14.09], [4.098, 7.859, 14.378], [5.408, 0.119, 19.992], [8.986, 0.41, 17.674], [2.149, 3.516, 16.683], [2.544, 3.503, 20.063], [1.28, 4.148, 18.104], [8.004, 4.148, 20.097], [4.1, 2.177, 18.343], [5.277, 0.603, 13.954], [0.051, 4.375, 20.004], [8.007, 5.876, 17.938], [2.165, 3.719, 14.617], [0.141, 0.534, 18.287], [3.884, 2.018, 10.397], [1.873, 7.701, 15.895], [2.341, 8.944, 22.003], [2.966, 2.281, 14.32], [5.435, 3.298, 17.971], [6.698, 0.257, 14.785], [8.182, 5.821, 16.144], [6.312, 0.476, 16.572], [0.513, 3.387, 14.553], [7.578, 1.949, 21.883]]}, "structure_after_r2SCAN": {"cell_angstrom": [10.5, 10.5, 31.0], "elements": "O O O O Si O Si O O O O O Si O O Si Si Si O Si Si O O O Si O Si O O Si O O O Si O O O O O Si Si O O Si O O O O O Si Si O O O O O O Si Si O Si O O O Si Si O O Si O O Si O O Hf Hf O O O O O O O O O Hf Hf O Hf O Hf Hf Hf Hf O O Hf O Hf O O O O O O O O Hf Hf O Hf Hf Hf O O O Hf O O O O O O Hf O Hf O O O O O O Hf Hf O O O Hf O O O O Hf Hf O O O Tc Mo O O O O O O O O O O Mo O O O O O Mo Mo O O O O Mo Mo Tc O O O", "tags": "101100001101111010111001000011101101111100010001011101000000111001010010112112121122211212111222212212111212222211222221211211111212212111122212111111111111111111111111111111111", "positions_angstrom": [[5.263, 5.067, 9.374], [8.443, 6.073, 7.712], [5.643, 3.646, 11.245], [5.093, 9.283, 11.793], [9.724, 2.888, 8.193], [2.887, 0.908, 7.898], [4.263, 3.494, 6.866], [10.034, 6.24, 5.702], [0.674, 8.764, 10.098], [9.921, 1.338, 11.991], [4.219, 4.968, 6.199], [9.1, 6.553, 10.121], [2.944, 0.947, 9.577], [2.322, 4.753, 12.885], [1.248, 6.221, 10.949], [7.697, 0.242, 5.723], [0.198, 2.011, 10.723], [8.454, 5.959, 6.079], [6.623, 6.562, 15.871], [1.794, 4.762, 11.353], [4.504, 3.566, 9.992], [3.634, 6.554, 8.061], [2.22, 6.694, 5.896], [9.536, 2.007, 9.554], [1.938, 1.7, 6.811], [7.77, 4.581, 5.489], [6.352, 8.117, 5.983], [4.83, 7.526, 5.838], [7.698, 4.38, 9.784], [6.627, 9.529, 11.266], [7.966, 3.011, 12.076], [3.028, 2.708, 6.11], [8.916, 8.891, 8.884], [8.788, 5.363, 9.103], [8.655, 2.882, 7.006], [7.364, 0.339, 11.894], [4.072, 7.34, 10.468], [5.563, 3.436, 16.215], [1.439, 1.141, 10.194], [8.364, 1.5, 12.471], [7.491, 9.409, 8.366], [9.236, 10.458, 5.28], [0.541, 7.594, 7.797], [0.907, 7.766, 11.367], [6.641, 9.567, 5.251], [3.904, 3.24, 8.458], [10.012, 4.357, 8.828], [6.602, 9.784, 9.664], [6.643, 8.289, 7.566], [4.055, 6.072, 9.516], [7.185, 4.207, 11.319], [2.307, 8.43, 11.972], [7.672, 0.173, 7.357], [6.88, 9.17, 14.418], [0.144, 10.117, 7.564], [0.609, 8.67, 5.396], [5.844, 3.1, 6.695], [0.024, 8.908, 8.645], [0.727, 7.261, 6.197], [7.322, 1.73, 5.171], [8.552, 6.982, 11.583], [0.814, 3.504, 11.107], [3.168, 4.753, 10.375], [1.306, 0.767, 5.639], [0.179, 10.134, 5.934], [3.69, 8.801, 11.101], [0.671, 2.4, 7.612], [7.705, 5.626, 12.075], [3.73, 6.478, 6.463], [7.495, 7.1, 5.437], [3.363, 9.925, 9.989], [7.357, 3.101, 6.077], [5.103, 5.572, 21.972], [2.461, 1.934, 21.869], [7.512, 7.174, 25.332], [3.892, 8.976, 20.514], [8.245, 4.283, 15.44], [8.66, 1.925, 25.76], [0.202, 10.135, 19.812], [8.986, 3.676, 23.947], [5.128, 3.621, 20.304], [7.648, 8.87, 21.94], [3.41, 5.421, 25.757], [1.012, 3.672, 23.754], [0.973, 8.924, 25.712], [1.373, 7.195, 21.641], [1.27, 0.245, 21.64], [8.661, 8.923, 25.76], [6.632, 3.668, 21.659], [6.261, 3.677, 23.747], [3.749, 5.341, 20.204], [3.901, 1.89, 20.394], [6.283, 7.031, 18.049], [7.512, 3.675, 25.333], [3.416, 8.928, 25.756], [6.22, 8.926, 25.701], [4.852, 8.927, 24.227], [2.863, 7.279, 20.241], [10.104, 8.925, 24.238], [3.415, 1.925, 25.756], [1.207, 10.416, 17.095], [3.731, 3.675, 23.939], [10.536, 4.897, 17.298], [2.447, 5.516, 18.493], [2.326, 5.355, 21.739], [3.736, 7.175, 23.947], [10.273, 5.359, 22.146], [4.851, 1.927, 24.226], [7.515, 0.174, 25.333], [0.971, 1.926, 25.715], [10.103, 1.926, 24.239], [2.265, 3.673, 25.337], [6.7, 0.302, 21.654], [7.081, 8.795, 18.165], [8.984, 7.178, 23.942], [6.215, 5.426, 25.704], [2.265, 7.175, 25.338], [6.262, 7.173, 23.745], [1.014, 7.178, 23.753], [8.094, 10.524, 20.107], [3.735, 0.178, 23.94], [2.799, 0.156, 20.102], [10.36, 8.983, 22.083], [2.27, 0.174, 25.338], [5.347, 7.395, 19.909], [6.464, 7.159, 21.664], [0.65, 2.292, 18.512], [10.49, 1.895, 22.034], [5.124, 1.78, 22.07], [0.968, 5.429, 25.705], [10.369, 7.09, 20.247], [8.658, 5.428, 25.756], [4.849, 5.424, 24.229], [9.074, 8.813, 20.542], [6.219, 1.928, 25.7], [5.116, 8.899, 22.078], [3.269, 5.508, 15.349], [1.174, 3.562, 21.605], [7.771, 5.461, 22.086], [8.988, 0.175, 23.947], [1.014, 0.174, 23.758], [6.263, 0.174, 23.747], [7.014, 0.274, 18.338], [10.099, 5.428, 24.232], [9.994, 7.57, 12.222], [5.261, 5.164, 18.379], [9.394, 6.767, 15.29], [3.46, 7.219, 15.715], [9.124, 5.466, 20.613], [6.899, 2.402, 18.455], [7.955, 7.015, 20.161], [7.507, 8.201, 11.582], [4.477, 7.58, 17.149], [8.172, 1.302, 14.084], [4.118, 7.967, 14.383], [5.453, 0.187, 19.932], [9.011, 0.46, 17.581], [2.232, 3.556, 16.64], [2.563, 3.538, 19.979], [1.363, 4.164, 18.05], [7.972, 4.283, 20.005], [4.136, 2.221, 18.288], [5.241, 0.796, 13.908], [0.056, 4.4, 19.977], [8.13, 5.986, 17.831], [2.165, 3.843, 14.551], [0.159, 0.6, 18.206], [3.895, 2.023, 10.397], [1.949, 7.874, 15.974], [2.398, 8.987, 21.949], [2.835, 2.344, 14.235], [5.476, 3.335, 17.891], [6.65, 0.331, 14.7], [8.218, 5.84, 16.039], [6.317, 0.519, 16.513], [0.497, 3.613, 14.597], [7.636, 2.032, 21.806]]}, "run_times": ["melt and quench of 2 cells with the learned potential PET-MAD, 64 runs (177 atoms): 2,484 to 8,202 s each on 4 vCPUs (AMD EPYC, Intel Xeon).", "r²SCAN relaxation, 128 runs (177 atoms): 149 to 1,150 s each on 16 vCPUs (AMD EPYC, Intel Xeon).", "HSE06 single point, 4 runs (177 atoms): 838 to 1,922 s each on 16 vCPUs (AMD EPYC, Intel Xeon)."]}